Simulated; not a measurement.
{"series": "The cleavage of B2 CoAl", "what_changes": "the plane", "about": "These values are gathered from the members' own records, and the series may have further members that aren't given here. A pair of members is compared in the methods that have both. The methods disagree on it if two put it in opposite orders, each by more than any stated margin, and it's otherwise too close to tell if one is within that margin. Signs are counted likewise. A percentage is null where the mean size is within the margin. Agreement between methods doesn't show that they're right.", "quantities": [{"quantity": "the lowest relaxed work of separation, in J/m²", "methods_and_checks": ["The work of separation is the energy to part the crystal at a cut, per unit area, and so is the sum of the two new faces' energies. The rigid one moves the two sides apart with no atom relaxed, and the traction is its slope with the opening. r²SCAN relaxed a member in VASP 6.6.1 (a patched build), and any other functional is a single point on its structures, strained to its own lattice but for HSE06 and r²SCAN+rVV10. The main method missed its check against published measurements, most of them taken from abstracts or at second hand: Griffith's toughness was off by 64% (1.3 MPa√m) at the median of 12 measured planes of metallic crystals, and too low in 9, as plastic flow adds to the real one, and the order was right in 60% of the pairs whose measurements differ by over 30%. The plane of lowest toughness was one that is seen to cleave most readily in 36 of 47 crystals."], "members": [{"member": "(1 0 0)", "note": "So no moments are included. ", "r2SCAN": 6.48, "PBEsol": 6.5, "RPBE": 5.28, "r2SCAN+rVV10": 7.06}, {"member": "(1 1 0)", "note": "So no moments are included. ", "r2SCAN": 4.86, "PBEsol": 4.8, "RPBE": 3.92, "r2SCAN+rVV10": 5.38}, {"member": "(1 1 1)", "note": "So no moments are included. ", "r2SCAN": 5.93, "PBEsol": 5.78, "RPBE": 4.77, "r2SCAN+rVV10": 6.46}, {"member": "(2 1 1)", "note": "So no moments are included. ", "r2SCAN": 5.72, "PBEsol": 5.62, "RPBE": 4.61, "r2SCAN+rVV10": 6.26}], "agreement": {"margin": 0.03, "all methods": {"on_each_member's_sign": {"agree": 4, "disagree": 0}, "on_each_pair's_order": {"agree": 6, "disagree": 0}}, "PBEsol against r2SCAN": {"on_each_member's_sign": {"agree": 4, "disagree": 0}, "on_each_pair's_order": {"agree": 6, "disagree": 0}, "mean_difference": -0.0725, "mean_absolute_difference_as_percent_of_the_mean_size": 1.4, "mean_absolute_difference_in_changes_between_members_as_percent_of_their_mean_size": 10.8}, "RPBE against r2SCAN": {"on_each_member's_sign": {"agree": 4, "disagree": 0}, "on_each_pair's_order": {"agree": 6, "disagree": 0}, "mean_difference": -1.1, "mean_absolute_difference_as_percent_of_the_mean_size": 19.2, "mean_absolute_difference_in_changes_between_members_as_percent_of_their_mean_size": 16.4}, "r2SCAN+rVV10 against r2SCAN": {"on_each_member's_sign": {"agree": 4, "disagree": 0}, "on_each_pair's_order": {"agree": 6, "disagree": 0}, "mean_difference": 0.542, "mean_absolute_difference_as_percent_of_the_mean_size": 9.4, "mean_absolute_difference_in_changes_between_members_as_percent_of_their_mean_size": 3.7}}}, {"quantity": "the rigid work of separation, in J/m²", "methods_and_checks": ["The work of separation is the energy to part the crystal at a cut, per unit area, and so is the sum of the two new faces' energies. The rigid one moves the two sides apart with no atom relaxed, and the traction is its slope with the opening. r²SCAN relaxed a member in VASP 6.6.1 (a patched build), and any other functional is a single point on its structures, strained to its own lattice but for HSE06 and r²SCAN+rVV10. The main method missed its check against published measurements, most of them taken from abstracts or at second hand: Griffith's toughness was off by 64% (1.3 MPa√m) at the median of 12 measured planes of metallic crystals, and too low in 9, as plastic flow adds to the real one, and the order was right in 60% of the pairs whose measurements differ by over 30%. The plane of lowest toughness was one that is seen to cleave most readily in 36 of 47 crystals."], "members": [{"member": "(1 0 0)", "note": "So no moments are included. ", "r2SCAN": 6.92, "PBEsol": 6.82, "RPBE": 5.72, "r2SCAN+rVV10": 7.44}, {"member": "(1 1 0)", "note": "So no moments are included. ", "r2SCAN": 5.07, "PBEsol": 5.03, "RPBE": 4.09, "r2SCAN+rVV10": 5.6}, {"member": "(1 1 1)", "note": "So no moments are included. ", "r2SCAN": 6.37, "PBEsol": 6.24, "RPBE": 5.17, "r2SCAN+rVV10": 6.9}, {"member": "(2 1 1)", "note": "So no moments are included. ", "r2SCAN": 6.04, "PBEsol": 5.92, "RPBE": 4.86, "r2SCAN+rVV10": 6.57}], "agreement": {"margin": 0.03, "all methods": {"on_each_member's_sign": {"agree": 4, "disagree": 0}, "on_each_pair's_order": {"agree": 6, "disagree": 0}}, "PBEsol against r2SCAN": {"on_each_member's_sign": {"agree": 4, "disagree": 0}, "on_each_pair's_order": {"agree": 6, "disagree": 0}, "mean_difference": -0.0975, "mean_absolute_difference_as_percent_of_the_mean_size": 1.6, "mean_absolute_difference_in_changes_between_members_as_percent_of_their_mean_size": 4.9}, "RPBE against r2SCAN": {"on_each_member's_sign": {"agree": 4, "disagree": 0}, "on_each_pair's_order": {"agree": 6, "disagree": 0}, "mean_difference": -1.14, "mean_absolute_difference_as_percent_of_the_mean_size": 18.7, "mean_absolute_difference_in_changes_between_members_as_percent_of_their_mean_size": 11.6}, "r2SCAN+rVV10 against r2SCAN": {"on_each_member's_sign": {"agree": 4, "disagree": 0}, "on_each_pair's_order": {"agree": 6, "disagree": 0}, "mean_difference": 0.528, "mean_absolute_difference_as_percent_of_the_mean_size": 8.6, "mean_absolute_difference_in_changes_between_members_as_percent_of_their_mean_size": 0.5}}}, {"quantity": "the peak of the rigid traction, in GPa", "methods_and_checks": ["The work of separation is the energy to part the crystal at a cut, per unit area, and so is the sum of the two new faces' energies. The rigid one moves the two sides apart with no atom relaxed, and the traction is its slope with the opening. r²SCAN relaxed a member in VASP 6.6.1 (a patched build), and any other functional is a single point on its structures, strained to its own lattice but for HSE06 and r²SCAN+rVV10. The main method missed its check against published measurements, most of them taken from abstracts or at second hand: Griffith's toughness was off by 64% (1.3 MPa√m) at the median of 12 measured planes of metallic crystals, and too low in 9, as plastic flow adds to the real one, and the order was right in 60% of the pairs whose measurements differ by over 30%. The plane of lowest toughness was one that is seen to cleave most readily in 36 of 47 crystals."], "members": [{"member": "(1 0 0)", "note": "So no moments are included. ", "r2SCAN": 38.9, "PBEsol": 36.4, "RPBE": 31.6, "r2SCAN+rVV10": 40.0}, {"member": "(1 1 0)", "note": "So no moments are included. ", "r2SCAN": 38.1, "PBEsol": 35.7, "RPBE": 30.7, "r2SCAN+rVV10": 39.1}, {"member": "(1 1 1)", "note": "So no moments are included. ", "r2SCAN": 39.5, "PBEsol": 36.4, "RPBE": 31.5, "r2SCAN+rVV10": 40.7}, {"member": "(2 1 1)", "note": "So no moments are included. ", "r2SCAN": 39.4, "PBEsol": 36.4, "RPBE": 31.4, "r2SCAN+rVV10": 40.6}], "agreement": {"margin": 0.3, "all methods": {"on_each_member's_sign": {"agree": 4, "disagree": 0}, "on_each_pair's_order": {"agree": 3, "disagree": 0, "too_close_to_tell": 3}}, "PBEsol against r2SCAN": {"on_each_member's_sign": {"agree": 4, "disagree": 0}, "on_each_pair's_order": {"agree": 3, "disagree": 0, "too_close_to_tell": 3}, "mean_difference": -2.75, "mean_absolute_difference_as_percent_of_the_mean_size": 7.1, "mean_absolute_difference_in_changes_between_members_as_percent_of_their_mean_size": 55.3}, "RPBE against r2SCAN": {"on_each_member's_sign": {"agree": 4, "disagree": 0}, "on_each_pair's_order": {"agree": 3, "disagree": 0, "too_close_to_tell": 3}, "mean_difference": -7.67, "mean_absolute_difference_as_percent_of_the_mean_size": 19.7, "mean_absolute_difference_in_changes_between_members_as_percent_of_their_mean_size": 57.4}, "r2SCAN+rVV10 against r2SCAN": {"on_each_member's_sign": {"agree": 4, "disagree": 0}, "on_each_pair's_order": {"agree": 5, "disagree": 0, "too_close_to_tell": 1}, "mean_difference": 1.13, "mean_absolute_difference_as_percent_of_the_mean_size": 2.9, "mean_absolute_difference_in_changes_between_members_as_percent_of_their_mean_size": 14.9}}}, {"quantity": "Griffith's toughness at its least, in MPa√m", "methods_and_checks": ["The work of separation is the energy to part the crystal at a cut, per unit area, and so is the sum of the two new faces' energies. The rigid one moves the two sides apart with no atom relaxed, and the traction is its slope with the opening. r²SCAN relaxed a member in VASP 6.6.1 (a patched build), and any other functional is a single point on its structures, strained to its own lattice but for HSE06 and r²SCAN+rVV10. The main method missed its check against published measurements, most of them taken from abstracts or at second hand: Griffith's toughness was off by 64% (1.3 MPa√m) at the median of 12 measured planes of metallic crystals, and too low in 9, as plastic flow adds to the real one, and the order was right in 60% of the pairs whose measurements differ by over 30%. The plane of lowest toughness was one that is seen to cleave most readily in 36 of 47 crystals."], "members": [{"member": "(1 0 0)", "note": "So no moments are included. ", "r2SCAN": 1.49}, {"member": "(1 1 0)", "note": "So no moments are included. ", "r2SCAN": 1.29}, {"member": "(1 1 1)", "note": "So no moments are included. ", "r2SCAN": 1.47}, {"member": "(2 1 1)", "note": "So no moments are included. ", "r2SCAN": 1.43}]}]}